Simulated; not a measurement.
{"step": "HCOOH* → CHOH* + O*", "covered_by": "I*, 6 in the cell, or 5.3 a nm²", "face": "Mo(110)", "about": "Part of a network of reactions for the thermal atomic layer deposition of Mo on itself. The slab was cut from the crystal at rev-vdW-DF2's lattice (a = 3.149 Å), and is 6.7 Å thick, with its lowest 50% of atoms held. In rev-vdW-DF2's tests of this slab with Cl, CO and an adatom, a finer k-mesh than the energies' moved an energy of adsorption by up to 0.03 eV (1.5%), a wider cell (where the site was the same) by 0.02 eV (0.8%), and more held layers by 0.02 eV (0.9%), where the percentages are of those energies' mean size. ", "method": "Plane-wave PAW DFT in our DFT code. rev-vdW-DF2 made the structures and vibrations, from starts that learned potentials proposed, and r²SCAN+rVV10, optB88-vdW and RPBE are single points on those structures. optB88-vdW is close kin to rev-vdW-DF2, so their agreement shows little. RPBE has no dispersion, so it binds large fragments too weakly, to the slab and to each other. A star marks what is adsorbed. Energies are electronic, with no zero-point energy unless they say so. PET-MAD ran with D3 dispersion. The slab is Mo64, with its lowest 32 atoms held, in a cell of 1.12 nm² by 22.5 Å, with a dipole correction. Its k-mesh is 2×2 shifted for structures and 3×3 for energies, which are extrapolated from a Gaussian smearing of 0.2 eV. Each energy had a search for lower electronic states. rev-vdW-DF2's also tested for a magnet, and the other methods have spin only where it found one. In a bond or a structure the slab's atoms are marked (s) and the layer's (l), and z is from the slab's highest atom under the layer alone. Atoms count as bonded within 1.22 times the sum of their covalent radii plus 0.1 Å, and hollows of different stacking aren't told apart. Wavenumbers are with the slab held still, so by the reduced mass the stretch of a bond to one of its atoms is too low, by up to about half where that atom is much the lighter. The layer is held still too, so the stretch of a heavy atom's bond to one of its light atoms can be several times too low. The layer's copies are spectators, and whatever the equation names is added to them. Every structure has that same count, which stay whole on the slab but are arranged anew, and its energy is taken against the layer alone, as its own search arranged it, which needn't be the lowest way. What is added can squeeze the spectators into the rest of a small cell, which can cost more than on a wide face at this coverage. Only a metal atom that is added, bare or in a complex, may bond to spectators, and not if one of its ligands is their like. Any other bond to one counts as another species, and so as another step. Whether such a layer would form, or last at a process's temperature, isn't tested here. Each reactant and product is at its lowest found, in a cell of its own with the whole layer.", "the_layer_alone_in_rev-vdW-DF2": {"copies_by_their_bonds": {"I to 3 Mo": 6}}, "search": "The learned potential PET-MAD began 18 scans and 40 guesses with the bonds half made, tried tops in 64 further arrangements of the spectators, and refined the lowest. DFT tried 3 of its lowest paths, and a lower one may exist. Moves between sites, of the spectators too, are taken to be faster than the step.", "known_errors": ["Against 15 barriers of small molecules on Ru, Rh, Ir and NiAl, derived from measurements (three are those of functionals that match molecular beams, one of them RPBE), the mean absolute error was 0.41 eV (46% of the mean size) in rev-vdW-DF2, 0.50 (55%) in r²SCAN+rVV10, 0.35 (39%) in optB88-vdW and 0.16 (18%) in RPBE. On average rev-vdW-DF2 put the 7 from the gas 0.56 eV (77%) too low, the 5 splittings on the surface 0.29 eV (31%) too low and the 3 recombinations 0.28 eV (22%) too high. In rev-vdW-DF2, 29 differences between them of over 0.2 eV (0.87 on average) were 58% off, and 86% had the right sign. So rev-vdW-DF2 missed our pass mark (0.2 eV and 25%, with differences under 50% off and 85% right in sign). RPBE met it. Trends between faces are barely tested. No measured case had a halogen, a precursor or a large ligand, or was on Mo or a silicide.", "That check is of clean faces. Among spectators only two values were checked, water's binding among O on Ru and CO's barrier to burning among O on Rh (with 0.44 of a layer, against the measured 0.5), and the mean absolute error was 0.18 eV (20% of the mean size) in rev-vdW-DF2, 0.33 (37%) in r²SCAN+rVV10, 0.18 (21%) in optB88-vdW and 0.27 (30%) in RPBE. These are too few for a pass.", "A lower arrangement may exist. A fragment that is no step's reactant has seldom had such a start.", "Of 161 random states and tops on covered faces, a search twice as long from another seed found one lower by over 0.1 eV for 29 (18%), by 1.12 eV at most, and only a higher one for 25. It found one for 1 of the 2 that had none.", "In 14 random cases with no spin in the narrower cells, VASP's r²SCAN+rVV10 gave the saddles' heights over their two ends within 0.008 eV of this program's on average (1.0% of their mean size), and 0.04 eV at worst."], "outcome": "The top is a saddle that was converged on DFT's forces, with a negative curvature along its mode. DFT relaxations from its two sides gave the structures before and after it. Those could stop at 0.05 eV/Å, so either may be a shelf and no true minimum.", "top_above_the_reactants_eV": {"covered": {"rev-vdW-DF2": 0.15, "r²SCAN+rVV10": 0.17, "optB88-vdW": 0.15, "RPBE": 0.04, "range": "0.13 eV, 102% of their mean size (0.02 eV without RPBE)"}, "clean": {"rev-vdW-DF2": 0.38, "r²SCAN+rVV10": 0.4, "optB88-vdW": 0.36, "RPBE": 0.39}}, "top_above_the_free_molecule_eV": {"covered": {"rev-vdW-DF2": -0.68, "r²SCAN+rVV10": -0.92, "optB88-vdW": -0.67, "RPBE": 0.5, "range": "1.42 eV, 205% of their mean size (0.25 eV without RPBE)", "signs": "differ, but only by RPBE's"}, "clean": {"rev-vdW-DF2": -1.31, "r²SCAN+rVV10": -1.54, "optB88-vdW": -1.36, "RPBE": -0.28}}, "top_above_the_products_eV": {"covered": {"rev-vdW-DF2": 1.16, "r²SCAN+rVV10": 1.23, "optB88-vdW": 1.11, "RPBE": 1.01, "range": "0.22 eV, 20% of their mean size (0.12 eV without RPBE)"}, "clean": {"rev-vdW-DF2": 1.51, "r²SCAN+rVV10": 1.61, "optB88-vdW": 1.46, "RPBE": 1.51}}, "reaction_energy_eV": {"covered": {"rev-vdW-DF2": -1.01, "r²SCAN+rVV10": -1.07, "optB88-vdW": -0.97, "RPBE": -0.98, "range": "0.10 eV, 10% of their mean size (0.10 eV without RPBE)", "signs": "agree"}, "clean": {"rev-vdW-DF2": -1.13, "r²SCAN+rVV10": -1.21, "optB88-vdW": -1.1, "RPBE": -1.12}}, "rise_of_the_top_from_the_clean_face_eV": {"rev-vdW-DF2": 0.63, "r²SCAN+rVV10": 0.62, "optB88-vdW": 0.7, "RPBE": 0.79, "range": "0.17 eV, 25% of their mean size (0.08 eV without RPBE)", "signs": "agree"}, "rates": {"about": "By transition-state theory, at kT/h over the highest in free energy of the top and the two sides, with no tunnelling, diffusion or count of equivalent paths. Where two fragments meet, a constant is per site, and is to be multiplied by both coverages. The adsorbate's atoms vibrate harmonically on a rigid slab, with imaginary modes and those under 50 cm⁻¹ raised to that, which understates the entropy of what is loosely bound. They leave out the layer's own vibrations and the entropy of its arrangements.", "°C": [200, 300, 400], "forward": {"rev-vdW-DF2_zero_point_change_to_the_top_eV": -0.03, "rev-vdW-DF2_prefactor_over_the_top_at_300_°C_per_s": "1.4e+13", "log10_rate_constant_per_s": {"rev-vdW-DF2": [11.8, 12.1, 12.3], "r²SCAN+rVV10": [11.7, 12.0, 12.2], "optB88-vdW": [11.8, 12.1, 12.3], "RPBE": [13.0, 13.1, 13.1], "range": [1.3, 1.1, 0.9], "range_without_RPBE": [0.1, 0.1, 0.1]}}, "backward": {"rev-vdW-DF2_zero_point_change_to_the_top_eV": 0.05, "rev-vdW-DF2_prefactor_over_the_top_at_300_°C_per_s": "7.8e+12", "log10_rate_constant_per_s": {"rev-vdW-DF2": [-0.1, 2.2, 3.8], "r²SCAN+rVV10": [-0.8, 1.6, 3.3], "optB88-vdW": [0.4, 2.6, 4.2], "RPBE": [1.5, 3.5, 4.9], "range": [2.3, 1.9, 1.6], "range_without_RPBE": [1.2, 1.0, 0.9]}}, "from_the_gas": {"about": "Of an ideal gas that is trapped at every collision, and then either leaves or takes this step, on 15 sites a nm². It assumes a free way to where the path begins, which may be a ready hole in the layer, so the real chance may be orders of magnitude lower.", "collisions_per_site_and_s_at_10_Pa": [12000.0, 11000.0, 10000.0], "log10_chance_per_collision_if_the_way_in_is_free": {"rev-vdW-DF2": [0.0, 0.0, -0.2], "r²SCAN+rVV10": [0.0, 0.0, 0.0], "optB88-vdW": [0.0, 0.0, -0.2], "RPBE": [-10.4, -9.4, -8.6], "range": [10.4, 9.4, 8.6], "range_without_RPBE": [0.0, 0.0, 0.2]}}}, "in_rev-vdW-DF2": {"apart": {"HCOOH*": "O to 2 Mo; C to 3 Mo; O to 1 Mo", "CHOH*": "C to 3 Mo; H to 1 Mo; O to 1 Mo", "O*": "O to 3 Mo"}, "along_the_path": {"before": {"eV_against_the_top_on_the_structures_mesh": -0.03, "parting_O1–C2_Å": 1.5, "bonded": "O to 3 Mo; C to 1 Mo"}, "top": {"eV_against_the_top_on_the_structures_mesh": 0.0, "parting_O1–C2_Å": 1.73, "bonded": "O to 3 Mo; C to 1 Mo"}, "after": {"eV_against_the_top_on_the_structures_mesh": -0.88, "parting_O1–C2_Å": 2.74, "bonded": "O to 3 Mo; C to 3 Mo; H to 1 Mo"}}, "at_the_top": {"bonds_to_the_slab_Å": {"O1–Mo(s)": [2.08, 2.13, 2.14], "C2–Mo(s)": [2.15]}, "own_bonds_Å": {"O1–C2": 1.73, "C2–H3": 1.1, "C2–O4": 1.33, "O4–H5": 0.99}, "bader_charge_e": -0.98, "bader_charges_e": {"O1": -1.01, "C2": 0.55, "H3": 0.06, "O4": -1.11, "H5": 0.53}, "work_function_eV": {"the_layer_alone": 4.17, "with_it": 4.26}, "wavenumbers_cm-1": "213i 109 181 252 290 441 460 519 624 1017 1159 1203 1348 2992 3305", "to_the_nearest_spectators_Å": ["H5–I(l) 3.04", "O1–I(l) 3.20", "H3–I(l) 3.26"], "structure_Å": "O1 0.00 0.00 1.27; C2 1.20 -0.93 2.10; H3 0.52 -1.59 2.67; O4 1.89 -0.17 2.95; H5 2.59 0.31 2.43; Mo(s) -1.48 -0.88 0.03; Mo(s) 1.30 -0.95 -0.04; Mo(s) 0.34 1.69 0.00; I(l) 4.57 2.62 2.31; I(l) -3.02 0.42 2.23; I(l) -2.14 -3.46 2.46"}}, "notes": ["In RPBE the reactant lies above the free molecule at this structure, so barriers and rates from that state mean little there."], "doubts": ["The barrier to getting through the layer from the gas has no estimate here, and may be what limits this step.", "Some of these results are doubtful; see the notes after them."], "notes_on_the_results": {"doubts": ["In rev-vdW-DF2 1 of 5 starts of CHOH* on the clean face didn't stay as they were. The lowest of those became COH* + H*, 0.67 eV below the given state, which may be short-lived."]}, "run_times": ["a search for a fragment's layers with the learned potential PET-MAD (74 atoms): 528 s on 16 vCPUs (AMD EPYC).", "anneals by molecular dynamics, and relaxations with a learned potential, and not DFT (70 atoms): 91 s on one shared H100.", "relaxations with a learned potential, and not DFT (70 atoms): 1 s on one shared H100.", "rev-vdW-DF2 relaxation of a slab in our DFT code, 4 runs (70 atoms): 46 to 75 s each on 16 vCPUs (AMD EPYC).", "rev-vdW-DF2 single point on a slab in our DFT code, with a search for lower electronic states, 3 runs (70 to 75 atoms): 26 to 420 s each on 16 vCPUs (AMD EPYC).", "a search for a fragment's poses with the learned potential PET-MAD (69 atoms): 295 s on 16 vCPUs (AMD EPYC).", "a search for a step's saddles with the learned potential PET-MAD, 2 runs (69 to 75 atoms): 661 to 1,169 s each on 16 vCPUs (AMD EPYC).", "a search for a fragment's poses among spectators with the learned potential PET-MAD (75 atoms): 374 s on 16 vCPUs (Intel Xeon).", "rev-vdW-DF2 search for a saddle and its ends in our DFT code, with the learned potential PET-MAD choosing the steps (75 atoms): 2,092 s on 16 vCPUs (Intel Xeon).", "r²SCAN+rVV10 single point on a slab in our DFT code, with a search for lower electronic states, 2 runs (70 to 75 atoms): 207 to 317 s each on 16 vCPUs (AMD EPYC, Intel Xeon).", "optB88-vdW single point on a slab in our DFT code, with a search for lower electronic states, 2 runs (70 to 75 atoms): 42 to 79 s each on 16 vCPUs (AMD EPYC, Intel Xeon).", "RPBE single point on a slab in our DFT code, with a search for lower electronic states, 2 runs (70 to 75 atoms): 35 to 45 s each on 16 vCPUs (AMD EPYC).", "rev-vdW-DF2 force constants of an adsorbate by finite differences in our DFT code (75 atoms): 580 s on 16 vCPUs (AMD EPYC)."]}